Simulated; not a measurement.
{"fragment": "I2", "formula": "I2", "face": "MnP-type RhSi(011)", "about": "Part of a network of reactions for the thermal atomic layer deposition of RhSi on itself. The slab was cut from the crystal at rev-vdW-DF2's lattice (a = 5.570, b = 3.107, c = 6.393 Å), and is 7.0 Å thick, with its lowest 50% of atoms held and Si outermost. In rev-vdW-DF2 it had the lowest surface energy of 38 endings of 9 low-index faces that aren't polar, each in its smallest cell, at chemical potentials midway between those of the film's equilibria with its two neighbouring solids. In rev-vdW-DF2's tests of this slab with Cl, CO and an adatom, a finer k-mesh than the energies' moved an energy of adsorption by up to 0.02 eV (1.2%), and more held layers by 0.05 eV (3.8%), where the percentages are of those energies' mean size. The film is taken to be this form of the crystal, though it may grow in another, or be amorphous.", "method": "Plane-wave PAW DFT. rev-vdW-DF2 made the structures and vibrations, from starts that learned potentials proposed, and r²SCAN+rVV10, optB88-vdW and RPBE are single points on those structures. optB88-vdW is close kin to rev-vdW-DF2, so their agreement shows little, and RPBE has no dispersion, so it binds large fragments too weakly. A star marks what is adsorbed. Each fragment is alone in its cell on a clean face, where a film that grows is crowded and rough. Energies are electronic, with no zero-point energy unless they say so. The slab is Rh48Si48, with its lowest 48 atoms held, in a cell of 1.58 nm² by 25 Å, with a dipole correction. Its k-mesh is 2×2 shifted for structures and 2×2 shifted for energies, which are extrapolated from a Gaussian smearing of 0.2 eV. Each energy had a search for lower electronic states. rev-vdW-DF2's also tested for a magnet, and the other methods have spin only where it found one. Free molecules and solids were relaxed in rev-vdW-DF2 too, in cells and meshes of their own, and each method has one cutoff for them and the slab. Atoms count as bonded within 1.22 times the sum of their covalent radii plus 0.1 Å, and hollows of different stacking aren't told apart. Wavenumbers are with the slab held still, so by the reduced mass the stretch of a bond to one of its atoms is too low, by up to about half where that atom is much the lighter.", "search": "The learned potential PET-MAD relaxed 40 starts, which were made by docking it at random sites. It then tried 16 changes to the lowest. Another learned potential relaxed 48 more starts. DFT relaxed 5 of the proposed structures.", "known_errors": ["Against 9 binding energies of H, O and small molecules on Ru, Rh and Ir, derived from measurements, the mean absolute error was 0.33 eV (29% of the mean size) in rev-vdW-DF2, 0.49 (43%) in r²SCAN+rVV10, 0.33 (29%) in optB88-vdW and 0.29 (25%) in RPBE. In rev-vdW-DF2, all of them were too strong. RPBE's error is mostly that of NH₃ and two alkanes, which it binds too weakly or not at all. In rev-vdW-DF2, 7 differences between them of over 0.2 eV (0.61 on average) were 25% off, and 100% had the right sign. So rev-vdW-DF2 missed our pass mark (0.2 eV and 25%, with differences under 50% off and 85% right in sign). Trends between faces are barely tested. No measured case had a halogen, a precursor or a large ligand, or was on Mo or a compound.", "A random 75 early fragments were searched again, about three times as hard and from another seed. In rev-vdW-DF2 that found a state over 0.1 eV lower (3% of a mean formation energy) in 6 of them, by at most 0.8 eV. The larger ones among them had had about 50 to 65 starts on PET-MAD, where later ones have 112."], "first_starts_that_became_something_else_on_PET-MAD": {"2 I*": 31}, "adsorption_energy_eV": {"reaction": "I2(g) → I2*", "rev-vdW-DF2": -1.16, "r²SCAN+rVV10": -1.25, "optB88-vdW": -1.2, "RPBE": -0.61, "range": "0.64 eV, 61% of their mean size (0.09 eV without RPBE)", "signs": "agree"}, "formation_energy_eV": {"reaction": "2 HI(g) → I2* + H2(g)", "rev-vdW-DF2": -1.15, "r²SCAN+rVV10": -1.15, "optB88-vdW": -1.25, "RPBE": -0.53, "range": "0.72 eV, 71% of their mean size (0.10 eV without RPBE)", "signs": "agree"}, "desorption": {"about": "Whole, by detailed balance with an ideal gas, assuming that every collision sticks with no barrier, on 15 sites a nm². It may react sooner. The adsorbate's atoms vibrate harmonically on a rigid slab, with imaginary modes and those under 50 cm⁻¹ raised to that, which understates the entropy of what is loosely bound.", "°C": [200, 300, 400], "rev-vdW-DF2_zero_point_change_on_adsorbing_eV": 0.01, "free_energy_of_adsorption_at_10_Pa_eV": {"rev-vdW-DF2": [0.0, 0.23, 0.46], "r²SCAN+rVV10": [-0.09, 0.15, 0.37], "optB88-vdW": [-0.04, 0.19, 0.42], "RPBE": [0.55, 0.78, 1.01]}, "log10_rate_constant_per_s": {"rev-vdW-DF2": [3.7, 5.7, 7.0], "r²SCAN+rVV10": [2.8, 4.9, 6.4], "optB88-vdW": [3.2, 5.3, 6.7], "RPBE": [9.6, 10.6, 11.2], "range": [6.8, 5.7, 4.8], "range_without_RPBE": [0.9, 0.8, 0.6]}}, "in_rev-vdW-DF2": {"bonded": "I to 1 Rh and 1 Si", "bonds_to_the_slab_Å": {"I1–Si(s)": [2.58], "I1–Rh(s)": [3.01]}, "own_bonds_Å": {"I1–I2": 3.0}, "bader_charge_e": -0.4, "bader_charges_e": {"I1": -0.12, "I2": -0.28}, "work_function_eV": {"clean": 4.84, "with_it": 5.52}, "d_band_centre_of_the_bonded_atoms_when_clean_eV": -2.07, "largest_move_of_a_slab_atom_Å": 0.08, "wavenumbers_cm-1": "7 10 32 43 104 123", "structure_Å": "I1 0.00 0.00 2.14; I2 0.70 1.87 4.38; Rh(s) -0.86 -0.96 -0.58; Si(s) -0.64 1.41 0.07"}, "doubts": ["Some of these results are doubtful; see the notes after them."], "notes_on_the_results": {"doubts": ["In DFT 4 of its 5 starts didn't stay whole, and the lowest of those became 2 I*, so this minimum may be a high and short-lived one, whose energy is no guide to how strongly the face binds it."]}, "run_times": ["a search for a fragment's poses with the learned potential PET-MAD (98 atoms): 148 s on 16 vCPUs (AMD EPYC).", "relaxations with a learned potential, and not DFT (98 atoms): 4 s on one shared H100.", "rev-vdW-DF2 relaxation of a slab, 6 runs (96 to 98 atoms): 34 to 938 s each on 16 vCPUs (AMD EPYC, Intel Xeon).", "rev-vdW-DF2 single point on a slab, with a search for lower electronic states, 3 runs (96 to 98 atoms): 30 to 357 s each on 16 vCPUs (AMD EPYC, Intel Xeon).", "r²SCAN+rVV10 single point on a slab, with a search for lower electronic states, 2 runs (96 to 98 atoms): 138 to 292 s each on 16 vCPUs (AMD EPYC, Intel Xeon).", "optB88-vdW single point on a slab, with a search for lower electronic states, 2 runs (96 to 98 atoms): 26 to 33 s each on 16 vCPUs (AMD EPYC).", "RPBE single point on a slab, with a search for lower electronic states, 2 runs (96 to 98 atoms): 19 to 94 s each on 16 vCPUs (AMD EPYC, Intel Xeon).", "rev-vdW-DF2 force constants of an adsorbate by finite differences in the DFT code (98 atoms): 823 s on 16 vCPUs (Intel Xeon)."]}